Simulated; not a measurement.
{"formula": "Ta3WMo4", "space_group": "P4/mmm", "property": "Bader charges", "method": {"name": "r²SCAN, with Bader's analysis of the density", "program": "our DFT code", "known_error": "In our tests on over 100 crystals, our DFT code's and VASP's mean charges of an element differed by 0.01 e in the median, and by about 0.3 e at most, in perchlorates, where our DFT code's match a calculation with all the electrons."}, "notes": ["Sites are numbered by element in the order of the structure's list, and are given only where an element's atoms differ by 0.05 e or more.", "A Bader charge is not an oxidation state: in a salt it's usually smaller, and in an alloy it also counts how the atoms share the space.", "Our own script averages the atoms' charges, and gives any maximum of the density on a bond between two like atoms of a non-metal or metalloid to those atoms.", "Electrons between the atoms, as in an electride, count as an atom's unless the density has a maximum there.", "The values leave out spin–orbit coupling."], "values": {"mean_charges_e": {"Ta": 0.58, "W": -0.11, "Mo": -0.41}, "charges_of_unlike_sites_e": {"Mo1": -0.57, "Mo2": -0.25}, "mean_basin_volumes_Å3": {"Ta": 15.3, "W": 17.0, "Mo": 17.1}}, "structure": {"cell": {"a": 3.2, "c": 12.82}, "sites": [["Ta", "1a", 0, 0, 0], ["Ta", "2g", 0, 0, 0.2512], ["W", "1b", 0, 0, 0.5], ["Mo", "2h", 0.5, 0.5, 0.1265], ["Mo", "2h", 0.5, 0.5, 0.379]], "relaxed_in": "r²SCAN", "starting_structure": "a calculated one from the Alexandria database"}, "ground_state": {"method": "r²SCAN", "program": "our DFT code", "energy_above_hull_meV_per_atom": 14, "magnetic_order": "none"}, "run_times": {"this_property": ["Our DFT code, r²SCAN single point with Bader charges (8 atoms, 676 k-points): 42 s on 4 vCPUs (AMD EPYC)."]}}